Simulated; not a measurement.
{"formula": "Ba2In2O5", "space_group": "Ima2", "property": "point defect", "of": {"defect": "La on Ba's site"}, "method": {"name": "r²SCAN supercell at one k-point, searched from several starting structures in PBEsol, relaxed in VASP, given its energies by single points in our DFT code, corrected for its size, and set against HSE06's band edges", "program": "VASP 6.6.1 for the supercells' structures, with our DFT code for their energies, our DFT code for the band edges and the permittivity, and pydefect 0.10.1 for the correction", "known_error": "Twenty donors' levels were 0.15 eV from measured ones on average, but the seven deeper than 0.1 eV were 0.4 off and the worst 1.4; formation energies were 0.5 eV off for Schottky and Frenkel pairs, nearly all in halides, and a like calculation of neutral oxygen vacancies was 0.8 eV off. All those tests but the oxygen vacancies' had VASP's energies for the supercells, and not our DFT code's. The cells weren't relaxed again in our DFT code, which would usually change the energies only slightly."}, "notes": ["Charges from +1 to −1 were calculated, in a supercell of 90 atoms whose images lie 12.6 Å apart. There, at one mean-value k-point, away from Γ, VASP relaxed eight defect structures with PBEsol, and then, with r²SCAN, the best at each charge that the defect held. A relaxation stops, often at its first step in the second functional, once it is predicted to gain under 4 meV more in the first or 8 meV in the second, and that gain is counted. One that runs out of steps may have up to 50 meV left. The size correction (after Kumagai and Oba) uses a static permittivity of 13.0 to 16.7 by axis.", "Only the nearest neighbours are listed, so longer bonds may be left out.", "The remaining notes are on the crystal's structure and ground state.", "The gap of an oxide of Zn, Cd, In or tetravalent Sn in r²SCAN is often half the real one."], "caution": "Some of these results are doubtful; see the notes after them.", "values": {"host_band_gap_eV": 2.19, "stable_charges": [1, 0], "further_charges_may_be_stable": true, "transition_levels": [{"charges": "+1/0", "above_valence_band_eV": 2.17, "below_conduction_band_eV": 0.02, "kind": "shallow donor"}], "formation_energy_with_fermi_level_at_valence_band_top_eV": {"+1": -1.72, "0": 0.45}, "formation_energy_with_fermi_level_in_mid_gap_eV": -0.62, "growth_for_these_energies": {"favours_the_defect": "most", "chemical_potentials_from_elements_at_0_K_eV": {"La": -4.56, "Ba": -2.52}, "in_equilibrium_with": ["solid BaIn₂O₄ from OQMD", "solid BaIn₇ (structure by analogy)", "solid BaLa₂In₂O₇ from the Materials Project"]}}, "structure": {"cell": {"a": 16.709, "b": 6.135, "c": 5.983}, "sites": [["Ba", "8c", 0.1089, 0.0153, 0], ["In", "4a", 0, 0, 0.4952], ["In", "4b", 0.25, 0.5633, 0.0263], ["O", "4b", 0.25, 0.6332, 0.3687], ["O", "8c", 0.0081, 0.7459, 0.2488], ["O", "8c", 0.1371, 0.0537, 0.4742]], "relaxed_in": "r²SCAN", "starting_structure": "a calculated one from the Materials Project"}, "ground_state": {"method": "r²SCAN", "program": "our DFT code", "energy_above_hull_meV_per_atom": 1, "magnetic_order": "none"}, "notes_on_the_results": {"notes": ["Aligned by the mean electrostatic potential, HSE06's valence-band top lies 0.57 eV below r²SCAN's, and its conduction-band bottom 0.23 eV above r²SCAN's, whose gap is 1.38 eV with the supercell's settings. Unless it is said below, a deep level stays put while those edges move, so its depth changes by that edge's shift.", "The formation energies and levels are from single points in our DFT code with r²SCAN, at the same k-point, on the structures that VASP relaxed: the perfect cell's and the defect's at a charge of +1. The elements' energies are our DFT code's too, as the chemical potentials are. The structures, the spins, the orbitals that decide which states count and the band masses are VASP's. So are r²SCAN's own gap and band edges above.", "The level (+1/0) is shallow: no deeper state of its electron was found by a search that began in PBEsol, and a hydrogen-like model with a calculated band mass of 0.28 free-electron masses binds it by roughly 0.019 eV.", "At a charge of +1, it has 8 O at 2.48 to 3.18 Å, where Ba had 8 O at 2.65 to 3.19 Å.", "These energies put the crystal 1 meV per atom above its competing phases of other formulas, which is within the functional's error, so it is taken as level with them, which narrows the chemical potentials' range or fixes them.", "Where La has a partly filled d or f shell, its levels are less sure, since r²SCAN misplaces such a shell. At a charge of −1 the extra electrons spread widely from each of the search's usual starting structures that settled in PBEsol, whose conduction band lies too low. So four distorted starting structures were relaxed again at a k-point where that band lies 0.65 eV higher. None gave a settled structure with those electrons localised in the gap. A DX centre isn't ruled out.", "O₂ is taken as no richer than at 1000 K and 1 bar, and all else is at 0 K. With the Fermi level less than 1.72 eV above the valence-band top its energy is below zero, so it would form until it had pushed the Fermi level back.", "The remaining notes are on the crystal's structure and ground state.", "Learned potentials relaxed some other structures of this formula and put them higher, and DFT didn't calculate them, so one may still be lower."]}, "run_times": {"this_property": ["Our DFT code, r²SCAN single point, 3 runs: from 19 s (18 atoms, 32 k-points) to 66 s (90 atoms, 1 k-point) on 4 vCPUs (Intel Xeon), summing to 2.1 min.", "Our DFT code, HSE06 single point (18 atoms, 64 k-points): 1.8 min on 16 vCPUs (AMD EPYC).", "Our DFT code, r²SCAN single point with band energies (18 atoms, 64 k-points, bands at 4 k-points): 21 s on 4 vCPUs (AMD EPYC).", "Our DFT code, r²SCAN DFPT Γ-point phonons, permittivity and Born charges with their ground state (18 atoms, 72 k-points, further k-points of its own for the field's response): 2.1 min on 16 vCPUs (Intel Xeon).", "pydefect, finite-size charge corrections, 7 runs: 2 to 3 s each on 4 vCPUs (AMD EPYC), summing to 16 s.", "Its runs, timed or not, include those on the perfect crystal, and any on an element, but not those behind its hull of competing phases."]}}